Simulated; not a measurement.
{"formula": "SrTeS3", "space_group": "Pna2_1", "property": "lattice thermal conductivity", "of": {"temperature_K": 300}, "method": {"name": "the phonons' Boltzmann equation with three-phonon, four-phonon and isotope scattering, and wave-like tunnelling between branches, on forces from r²SCAN+rVV10", "program": "The DFT code, phono3py 4.13 and FourPhonon 1.3, with our own scripts for the force constants", "known_error": "In our test of r²SCAN near 300 K on 7 crystals with such strongly damped phonons, it was typically a factor of 1.4 from the measured value, and mostly too low."}, "notes": ["The crystal is taken as perfectly ordered, and any mixing of its elements on one kind of site, as in a solid solution, would usually lower the conductivity, and greatly if their masses differ widely.", "The conductivity is a mean over directions, for the perfect lattice as it is at 0 K, whether or not that survives to this temperature.", "The force constants were fitted to the forces in 70 randomly displaced supercells, with Born charges found by perturbation theory with r²SCAN.", "The strongest bonds set the cubic forces' share, which says little of a loosely held atom.", "The carriers' medians are weighted by the heat that each mode carries, and that of the free path needn't be the product of the other two. These medians follow whichever modes still carry the heat, so more scattering can raise them.", "Branches are counted from the lowest at each wavevector.", "The phonons' mesh has 315 wavevectors, and a listed mode's share of the heat is that of all its equivalent wavevectors together. The modes nearest Γ also stand for the longer waves that the mesh misses, so their shares, and those of the lowest frequencies, depend on the mesh. The four-phonon rates are sampled at random, so the lifetime and share of a mode that is scattered mostly that way can be far off.", "Tunnelling between branches is in the conductivity, and is left out of the shares of the heat and of the medians.", "An element's sites are numbered in the order in which the structure lists them.", "Wavevectors q are in the reciprocal axes of the conventional cell.", "The values leave out spin–orbit coupling.", "The remaining notes are on the crystal's structure and ground state.", "The gap in r²SCAN+rVV10 is typically 20 to 30% too narrow, by our tests."], "caution": "Some of these results are doubtful; see the notes after them.", "values": {"conductivity_W_per_m_K": 0.62, "conductivity_by_axis_W_per_m_K": {"a": 0.7, "b": 0.56, "c": 0.6}, "isotopically_pure_conductivity_W_per_m_K": 0.62, "conductivity_in_100_nm_grains_W_per_m_K": 0.56, "conductivity_by_axis_within_one_100_nm_grain_W_per_m_K": {"a": 0.63, "b": 0.5, "c": 0.55}, "frequency_below_which_heat_is_carried_in_100_nm_grains_cm-1": {"50%": 35, "90%": 232}, "percent_of_heat_by_the_lowest_three_branches_in_100_nm_grains": 53, "lattice_thermal_diffusivity_mm2_per_s": 0.43, "isochoric_heat_capacity_MJ_per_m3_K": 1.45, "heat_carriers": {"median_free_path_nm": 7.1, "median_speed_km_per_s": 1.6, "median_lifetime_ps": 3.4, "percent_of_heat_capacity_that_carries_half_the_heat": 0.79}, "frequency_below_which_heat_is_carried_cm-1": {"50%": 31, "90%": 196}, "percent_of_heat_by_frequency_cm-1": {"0 to 50": 67, "50 to 100": 17, "100 to 150": 5, "150 to 200": 1, "200 to 250": 1, "250 to 300": 0, "300 to 350": 8, "over 350": 1}, "percent_of_heat_by_branch": {"1": 16, "2": 26, "3": 17, "4": 5, "5": 3, "6": 1, "7 to 60": 31}, "modes_that_carry_the_most_heat": [{"branch": 3, "at": "q = (1/7, 0, 0)", "equivalent_wavevectors": 2, "frequency_cm-1": 23, "speed_km_per_s": 3.7, "lifetime_ps": 12, "percent_of_heat": 3.9}, {"branch": 2, "at": "q = (0, 1/9, 0)", "equivalent_wavevectors": 2, "frequency_cm-1": 13, "speed_km_per_s": 2.4, "lifetime_ps": 29, "percent_of_heat": 3.2}, {"branch": 3, "at": "q = (0, 0, 1/5)", "equivalent_wavevectors": 2, "frequency_cm-1": 25, "speed_km_per_s": 3.6, "lifetime_ps": 9.1, "percent_of_heat": 3.1}, {"branch": 3, "at": "q = (0, 1/9, 0)", "equivalent_wavevectors": 2, "frequency_cm-1": 17, "speed_km_per_s": 3.1, "lifetime_ps": 15, "percent_of_heat": 2.7}, {"branch": 2, "at": "q = (1/7, 0, 0)", "equivalent_wavevectors": 2, "frequency_cm-1": 15, "speed_km_per_s": 2.3, "lifetime_ps": 22, "percent_of_heat": 2.7}, {"branch": 2, "at": "q = (0, 1/9, 1/5)", "equivalent_wavevectors": 4, "frequency_cm-1": 18, "speed_km_per_s": 2.1, "lifetime_ps": 13, "percent_of_heat": 2.3}, {"branch": 2, "at": "q = (0, 0, 1/5)", "equivalent_wavevectors": 2, "frequency_cm-1": 12, "speed_km_per_s": 1.8, "lifetime_ps": 24, "percent_of_heat": 2.0}, {"branch": 1, "at": "q = (1/7, 0, 0)", "equivalent_wavevectors": 2, "frequency_cm-1": 12, "speed_km_per_s": 1.9, "lifetime_ps": 24, "percent_of_heat": 1.9}], "heat_capacity_weighted_anharmonic_linewidth_percent_of_frequency": 5.2, "cubic_forces_at_classical_thermal_displacements_percent_of_harmonic": 20, "four_phonon_percent_of_heat_carrying_phonons_scattering": 21, "tunnelling_percent_of_conductivity": 35}, "structure": {"cell": {"a": 7.684, "b": 6.912, "c": 10.045}, "sites": [["Sr", "4a", 0.1056, 0.0414, 0], ["Te", "4a", 0.04, 0.5381, 0.214], ["S", "4a", 0.0368, 0.3576, 0.4965], ["S", "4a", 0.1714, 0.8205, 0.3036], ["S", "4a", 0.2058, 0.8431, 0.6833]], "relaxed_in": "r²SCAN+rVV10", "starting_structure": "a calculated one from the Alexandria database"}, "ground_state": {"method": "r²SCAN+rVV10", "program": "dft", "energy_above_hull_meV_per_atom": 25, "magnetic_order": "none"}, "notes_on_the_results": {"notes": ["The conductivity would be 21% higher without four-phonon scattering, and unchanged in the relaxation-time approximation.", "Our own correction for the longest sound waves, which phono3py's mesh samples poorly, gives 10% of the conductivity.", "The grains' walls are taken to scatter every phonon. The conductivity in grains includes 0.22 W/(m K) of tunnelling, which was calculated again with the walls' scattering added to the modes' widths. The values by axis within one grain include tunnelling.", "Tunnelling isn't calculated again for the mean values without four-phonon scattering and with one isotope of each element, but is held at 0.22 W/(m K).", "By the fitted force constants, the lowest optical mode at Γ is 31 cm⁻¹, with 44% of its kinetic energy on Sr, 31% on S (18% on S3 and 11% on S2) and 25% on Te; and the lowest mode of the waves that double the cell, at q = (0, 0, 1/2), is 25 cm⁻¹, moving the atoms mostly along b, with 37% of its kinetic energy on Te, 32% on Sr and 31% on S (12% on S3 and 11% on S2). Under 40 cm⁻¹ the fit can be off by tens of cm⁻¹, and can hide a weak instability. A mode can be low because its atoms are heavy, so these shares needn't show which atom is held most loosely.", "At 300 K its phonons are strongly damped. Heat then also shifts their frequencies, which is left out, and can change the value by a third or more.", "A separate calculation of its harmonic spectrum, by frozen waves, found no imaginary mode at its own wavevectors.", "The remaining notes are on the crystal's structure and ground state.", "The crystal lies 25 meV per atom above another structure of this formula, one built by analogy with a form of SrSnS₃, in space group P2_12_12_1."]}, "run_times": {"this_property": ["Drawing of randomly displaced supercells: 1 s on 4 vCPUs (AMD EPYC).", "r²SCAN+rVV10 single point, 74 runs: from 10 s (60 atoms, 4 k-points) to 52 s (100 atoms, 9 k-points) on 16 vCPUs, summing to 25 min.", "r²SCAN DFPT permittivity and Born charges with their ground state (20 atoms, 36 k-points, 100-point k-mesh for the density and further k-points of its own for the field's response): 2.1 min on 16 vCPUs (AMD EPYC).", "phono3py and FourPhonon, phonon Boltzmann transport with three-phonon scattering and randomly sampled four-phonon processes, after a fit of force constants to given forces (20 atoms, 315 three-phonon q-points): 7.1 min on 16 vCPUs (AMD EPYC).", "Together these used 9.2 vCPU-hours."]}}